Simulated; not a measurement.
{"title": "HI breaking the Si–Si back bond of (*Si)₂(*SiH)SiI, on Si(100)-(2×1), with one H on each dimer atom", "sort": "cleavage of a back bond", "process": "chemical etching, by neutral molecules or atoms in a vacuum, with no ions, light or solvent", "equation": "(*Si)₂(*SiH)SiI + HI(g) → (*Si)(*SiH)SiI₂ + *SiH", "notation": "A star marks an atom that is bound to the rest of the solid, a dot a dangling bond, and (g) one molecule or atom in the gas.", "surface": "Si(100)-(2×1), with one H on each dimer atom. On the reacting Si atom, I took the place of H.", "molecules": ["HI, hydrogen iodide"], "series": [{"series": "A molecule breaks one of a surface atom's bonds (the proton's relay: none; the surface: Si(100)-(2×1), with one H on each dimer atom; the site: 1; the bond: to *Si (a back bond); the atom's end groups: I; the atom's bonds to the solid: 3)", "what_changes": "the etchant", "here": "HI"}, {"series": "A molecule breaks one of a surface atom's bonds (the etchant: HI; the proton's relay: none; the surface: Si(100)-(2×1), with one H on each dimer atom; the site: 1; the atom's end groups: I; the atom's bonds to the solid: 3; the kind of bond: one to the solid)", "what_changes": "the bond", "here": "to *Si (a back bond)"}, {"series": "A molecule breaks one of a surface atom's bonds (the etchant: HI; the proton's relay: none; the atom's end groups: I; the atom's bonds to the solid: 3; the kind of bond: one to the solid)", "what_changes": "the surface and its site, and where an atom has unlike bonds the one that breaks", "here": "Si(100)-(2×1), with one H on each dimer atom; site 1; (*Si)₂(*SiH)SiI; bond to *Si (a back bond)"}, {"series": "A molecule breaks one of a surface atom's bonds (the etchant: HI; the proton's relay: none; the surface: Si(100)-(2×1), with one H on each dimer atom; the site: 1; the atom's end groups at first: I; the kind of bond: one to the solid; the earlier steps' gas: HI)", "what_changes": "the number of earlier steps on that atom, and where an atom has unlike bonds the one that breaks", "here": "0, (*Si)₂(*SiH)SiI, bond to *Si (a back bond)"}, {"series": "A molecule breaks one of a surface atom's bonds (the etchant: HX; the proton's relay: none; the surface: Si(100)-(2×1), with one H on each dimer atom; the site: 1; the bond: to *Si (a back bond); the atom's end groups: X; the atom's bonds to the solid: 3)", "what_changes": "the halogen X", "here": "I"}], "method": {"slab": "The slab was cut from the bulk crystal, with 7 atomic layers and an H-capped back. The lowest 2 layers and their H are held. For this record DFT relaxed all but the 32 held atoms of the slab's 80 (Si₅₆H₂₃I), in a periodic cell of 10.87 by 10.87 Å at 90° (1.18 nm²) that is 27.5 Å high. The cell's sides and the held atoms' places were set beforehand, with our DFT code, another plane-wave PAW code.", "dft": "Plane-wave PAW DFT in VASP 6.6.1, with a cutoff of 500 eV, a 2×2 mesh of k-points shifted from Γ by 0.5 and 0.5 of a step, Gaussian smearing of 0.01 eV and a dipole correction. Each gas is one molecule in a box, at the same cutoff. The PAW datasets are VASP's H_GW, I and Si, whose projectors are applied in real space on slabs. Structures were converged on r²SCAN+rVV10's own forces, to 0.03 eV/Å unless a doubt says otherwise, by our optimiser, in which a learned potential only chooses the next point. Each energy is then a single point from a fresh start, with its total moment held at a whole number. Where a closed shell on a slab had orbitals that polarise easily, or a narrow gap, a start with opposed moments was tried too, and a triplet if that won, if the gap was narrow or, in r²SCAN+rVV10, if one atom had filled and empty levels close together. A molecule with a small gap was tried at other total moments. Other methods began from r²SCAN+rVV10's moments, and on a slab kept an open shell's total. The lowest state is given, and that search can miss a lower one. The values in HSE06-D3(BJ), rev-vdW-DF2 and RPBE are such single points on r²SCAN+rVV10's structures, and not those methods' own minima or saddles. RPBE has no dispersion term, so can put a state that dispersion binds, as it does a large adsorbed molecule, far too high. Short launches in RPBE start each run, seed its spins, and print the charges of r²SCAN+rVV10's orbitals, which they then hold still. Their energies and forces, of which VASP can warn, aren't used. HSE06's exact exchange is on VASP's coarser grid (PRECFOCK = Fast), which by an estimate puts about 1% of such cases off by 0.02 to 0.05 eV, or over 10% of a small value.", "search": "Paths were searched with the potential PET-MAD (PET-MAD-S 1.6, learned from r²SCAN without spin), with D3(BJ) added. From 2 choices of reacting atoms it relaxed 98 poses with the bonds half made, tried to climb from 4 of them to saddles, and drove the bonds from 10 other starts, and found 6 paths, repeats included. 2 of the lowest paths were then tried in DFT. Each saddle has a negative curvature in DFT, and was followed down on both sides. A lower path, or another reaction altogether, may exist. Any barrier between the gas and the path's start wasn't searched for in DFT. Beside those counts, a second search from 24 new starts, with another learned potential, offered DFT one further path. The lowest product was also sought by a second search, from new starts. ", "clusters": "A value “on a cluster” is the slab's in HSE06-D3(BJ), plus the named method's less HSE06-D3(BJ)'s on H16I2Si9, which is cut from each structure around the reacting atoms, with H on its 12 cut bonds. A gas is its own cluster. Those runs are PySCF's, all-electron and scalar-relativistic (X2C), with density fitting and no counterpoise correction. The functionals are in x2c-TZVPPall with added diffuse functions, and the VV10 and rVV10 terms are evaluated on densities that were converged without them. Whatever the cluster leaves out, such as most of a molecule's binding by dispersion, stays the hybrid's. As a test of the cut, the change from r²SCAN+rVV10 to HSE06-D3(BJ) in the barrier differs by 0.07 eV between cluster and slab, or 5% of that value. In six steps of deposition, ωB97M-V's values on a cluster lay a mean 0.07 eV (6%) from its values on the whole slab in our DFT code, mostly binding more, and 0.19 eV (25%) for one adsorption.", "zero_point_terms": "They are harmonic, from the vibrations of 12 atoms at and around the reacting bonds, with all the others held. DFT's are from central differences of 0.03 Å, which soften the turning of an X–H, so that a free H₂'s or HF's reads up to about 200i cm⁻¹. "}, "known_errors": ["Where 17 saddles from the same search were set against experiments, mostly for small molecules on silicon and metals, r²SCAN+rVV10's energy from the gas was off by 0.38 eV on average (70% of their mean size), and too low in 16. Against seven measured activation energies of eliminations from silanes, halodisilanes and germanes in the gas, r²SCAN+rVV10 with zero-point terms was off by 0.18 eV on average (8%), and missed our mark on the changes between like reactions (0.28 eV off, or about 100% of their mean size). On those molecules ωB97M-V (7%) and CCSD(T) (5%) met our marks. The highest step of one atom's removal didn't predict the measured activation energies of eight whole etches of Si and SiO₂, and missed our mark. Three of those, all by halogens or their atoms, had a stage for which no path to a stable product was found, and the other five were off by 0.8 eV on average (about 80%). These checks, and any counts of repeated searches, are from calculations in our DFT code, another code. The quickest 26 of 28 steps that were searched afresh in both codes had the same sort of outcome, though in one a search found only a part of the path. Their r²SCAN+rVV10 barriers and other energies differed by a mean 0.018 eV (under 2%), and by at most 0.05 eV but for two reaction energies (0.13 and 0.28 eV), whose searches probably found different products. The other 2 weren't compared.", "In a random 44 steps with a whole barrier, a harder search from another seed moved that by a mean 0.04 eV (3%), and lowered no highest saddle by over 0.05 eV, but in two it found only a barrier 0.3 or 0.5 eV (5 or 48%) higher. Of eight with a partial or stray path, it lowered one by 1.05 eV (75% of those barriers' mean). Of 11 with no barrier, it gave a saddle in one. ", "Energies are electronic ones, extrapolated to no smearing, with no zero-point, thermal or entropy terms and no spin–orbit coupling. They hold for this slab and coverage, and the slab's size wasn't varied for this case."], "doubts": ["This is the flat monohydride, whereas a wafer that was last cleaned in HF is rougher and richer in H."], "reacting_bonds": {"mechanism_searched": "The reacting Si atom gains I, and the Si atom from which it parts gains H.", "site_and_mechanism": "directly", "bonds_to_form": ["Si49–I81", "Si48–H82"], "bonds_to_break": ["I81–H82", "Si49–Si48"]}, "outcome": "Two saddles were found on the path. On the way other bonds change, and later change back (in intermediate 1, Si48–I81 and Si49–H82 formed). ", "values": [{"quantity": "barrier", "definition": "The energy of saddle 2 less that of the path's start. It's the path's largest rise from a minimum to a later saddle.", "eV": {"r²SCAN+rVV10": 1.23, "HSE06-D3(BJ)": 1.23, "rev-vdW-DF2": 1.11, "RPBE": 1.69, "ωB97M-V on a cluster": 1.28}, "agreement": "The slab's 3 methods with dispersion span 0.12 eV, or 10% of r²SCAN+rVV10's value.", "zero_point_term_to_add_eV": {"r²SCAN+rVV10": 0.01}}, {"quantity": "saddle's energy from the gas", "definition": "The energy of saddle 2 less that of the reactants apart. It's negative where the saddle lies below the gas's level. Each method takes its own largest such value, among the sound states that it calculated, so in ωB97M-V on a cluster it's from the reactants apart to saddle 1.", "eV": {"r²SCAN+rVV10": 1.06, "HSE06-D3(BJ)": 0.95, "rev-vdW-DF2": 0.9, "RPBE": 1.72, "ωB97M-V on a cluster": 1.07}, "agreement": "The slab's 3 methods with dispersion agree on the sign, and span 0.16 eV, or 15% of r²SCAN+rVV10's value. RPBE, without dispersion, has the same sign as r²SCAN+rVV10.", "zero_point_term_to_add_eV": {"r²SCAN+rVV10": 0.02}}, {"quantity": "reverse barrier", "definition": "The energy of saddle 2 less that of the path's end. It's the largest such rise on the way back from the path's end.", "eV": {"r²SCAN+rVV10": 0.93, "HSE06-D3(BJ)": 0.95, "rev-vdW-DF2": 0.85, "RPBE": 0.99, "ωB97M-V on a cluster": 1.06}, "agreement": "The slab's 3 methods with dispersion span 0.10 eV, or 11% of r²SCAN+rVV10's value.", "zero_point_term_to_add_eV": {"r²SCAN+rVV10": -0.04}}, {"quantity": "largest rise", "definition": "Each method's own largest rise from one state to a later one, between the reactants and the products, among the states that it calculated. In r²SCAN+rVV10 it's from the path's start to saddle 2.", "eV": {"r²SCAN+rVV10": 1.23, "HSE06-D3(BJ)": 1.23, "rev-vdW-DF2": 1.11, "RPBE": 1.72, "ωB97M-V on a cluster": 1.28}, "agreement": "The slab's 3 methods with dispersion span 0.12 eV, or 10% of r²SCAN+rVV10's value.", "zero_point_term_to_add_eV": {"r²SCAN+rVV10": 0.01}}, {"quantity": "adsorption energy", "definition": "The energy of the path's start less that of the reactants apart. It's negative where the gas binds, before it reacts. Only places near the reacting sites were searched.", "eV": {"r²SCAN+rVV10": -0.18, "HSE06-D3(BJ)": -0.28, "rev-vdW-DF2": -0.21, "RPBE": 0.03, "ωB97M-V on a cluster": -0.21}, "agreement": "The slab's 3 methods with dispersion agree on the sign, and span 0.10 eV, or 56% of r²SCAN+rVV10's value.", "zero_point_term_to_add_eV": {"r²SCAN+rVV10": 0.02}}, {"quantity": "reaction energy", "definition": "The energy of the path's end less that of the reactants apart. It's negative where the step releases energy. The product is the minimum in which this path ends, and may not be the lowest.", "eV": {"r²SCAN+rVV10": 0.12, "HSE06-D3(BJ)": 0.0, "rev-vdW-DF2": 0.05, "RPBE": 0.73, "ωB97M-V on a cluster": 0.0}, "agreement": "The slab's 3 methods with dispersion span 0.12 eV, or 100% of r²SCAN+rVV10's value. RPBE, without dispersion, has the same sign as r²SCAN+rVV10.", "zero_point_term_to_add_eV": {"r²SCAN+rVV10": 0.07}}], "rate_constants": {"about": "log₁₀ of rates in s⁻¹ over one saddle at one site, by harmonic transition-state theory. Each takes its method's energies, and r²SCAN+rVV10's quantum vibrations of the atoms that the zero-point terms cover, with those under 50 cm⁻¹ raised to that. The spread is that of the methods with dispersion. It isn't the whole error, since tunnelling, other paths, anharmonic motion and the other atoms' entropy are left out. None is given where a barrier is too low for the theory, or from a molecule that the method binds by under 3kT. They haven't been checked against measurements, and aren't rates of growth or etching.", "tables": [{"of": "From the gas over saddle 2. It's for a free site and an ideal gas at 1 Torr, and holds while adsorbed molecules mostly desorb again. None is given where they would mostly fill the site.", "rates": [{"celsius": 25, "log10_per_second": {"r²SCAN+rVV10": -15.9, "HSE06-D3(BJ)": -14.2, "rev-vdW-DF2": -13.2, "RPBE": -27.2, "ωB97M-V on a cluster": -16.0}, "spread_in_decades": 2.8}, {"celsius": 250, "log10_per_second": {"r²SCAN+rVV10": -8.0, "HSE06-D3(BJ)": -7.0, "rev-vdW-DF2": -6.4, "RPBE": -14.4, "ωB97M-V on a cluster": -8.0}, "spread_in_decades": 1.6}, {"celsius": 600, "log10_per_second": {"r²SCAN+rVV10": -3.6, "HSE06-D3(BJ)": -3.0, "rev-vdW-DF2": -2.7, "RPBE": -7.5, "ωB97M-V on a cluster": -3.7}, "spread_in_decades": 1.0}]}, {"of": "From the path's start over saddle 2. The molecule can desorb instead, so this doesn't rank gases by how readily they react.", "rates": [{"celsius": 25, "log10_per_second": {"r²SCAN+rVV10": -8.9, "HSE06-D3(BJ)": -8.8, "rev-vdW-DF2": -6.7, "RPBE": null, "ωB97M-V on a cluster": -9.6}, "spread_in_decades": 2.9}, {"celsius": 250, "log10_per_second": {"r²SCAN+rVV10": 0.1, "HSE06-D3(BJ)": 0.1, "rev-vdW-DF2": 1.3, "RPBE": null, "ωB97M-V on a cluster": -0.3}, "spread_in_decades": 1.6}, {"celsius": 600, "log10_per_second": {"r²SCAN+rVV10": null, "HSE06-D3(BJ)": 4.8, "rev-vdW-DF2": null, "RPBE": null, "ωB97M-V on a cluster": null}}]}, {"of": "Backwards from the path's end over saddle 2.", "rates": [{"celsius": 25, "log10_per_second": {"r²SCAN+rVV10": -2.3, "HSE06-D3(BJ)": -2.6, "rev-vdW-DF2": -0.9, "RPBE": -3.2, "ωB97M-V on a cluster": -4.4}, "spread_in_decades": 3.5}, {"celsius": 250, "log10_per_second": {"r²SCAN+rVV10": 4.3, "HSE06-D3(BJ)": 4.1, "rev-vdW-DF2": 5.1, "RPBE": 3.8, "ωB97M-V on a cluster": 3.1}, "spread_in_decades": 2.0}, {"celsius": 600, "log10_per_second": {"r²SCAN+rVV10": 7.9, "HSE06-D3(BJ)": 7.7, "rev-vdW-DF2": 8.3, "RPBE": 7.6, "ωB97M-V on a cluster": 7.1}, "spread_in_decades": 1.2}]}]}, "notes": ["A separate search over sites and conformers found no product of this equation alone that lies more than 0.05 eV below this path's."], "states": {"about": "All of these are r²SCAN+rVV10's, unless a key names another method. An atom's number is its place in the cell, and a bonded neighbour is any atom within about 1.3 times the sum of the covalent radii, which at a saddle can be a mere contact. Energies count from the surface before the step, with any arriving gas far away. An imaginary wavenumber is from DFT's curvature along a direction that the optimiser's model gave, so its size is roughly a lower limit. Stiff vibrations are the harmonic ones above 1300 cm⁻¹, of the atoms around the reacting bonds alone. A slab's gap and edges are those of the whole thin slab at its k-points, surface states and underside included, so they aren't the material's own. Those points omit Γ, so they can overstate even the slab's gap, and serve only to compare states. Where a molecule has no bound empty level, its LUMO is a state of its box. The dipole is the whole cell's, and is positive where its positive end is on top. Bader's charges are left out where their basins were doubtful, and on a slab with covalent bonds between like atoms, where their signs can mislead. Hirshfeld's are on another scale, and are usually several times smaller. ", "in_order": [{"state": "the surface before the step", "is": "a minimum", "lengths_Å": {"Si49–Si48": 2.35}, "stiff_vibrations_per_cm": [2164, 2166], "bonded_neighbours_Å": {"Si48": "Si36 2.35, Si49 2.35, Si56 2.36, Si33 2.37", "Si49": "Si48 2.35, Si41 2.35, Si52 2.41, I80 2.48"}, "hirshfeld_charges_e": {"Si48": -0.01, "Si49": 0.05}, "gap_eV": {"r²SCAN+rVV10": 1.68, "HSE06-D3(BJ)": 2.11}, "band_edges_from_the_vacuum_eV": {"r²SCAN+rVV10": {"highest_filled": -5.44, "lowest_empty": -3.76}, "HSE06-D3(BJ)": {"highest_filled": -5.7, "lowest_empty": -3.59}}, "dipole_e_Å": -0.08}, {"state": "the arriving gas", "is": "a molecule of HI", "lengths_Å": {"I81–H82": 1.61}, "stiff_vibrations_per_cm": [2345], "bonded_neighbours_Å": {"I81": "H82 1.61", "H82": "I81 1.61"}, "hirshfeld_charges_e": {"I81": -0.04, "H82": 0.04}, "homo_lumo_gap_eV": {"r²SCAN+rVV10": 5.61, "HSE06-D3(BJ)": 6.2}}, {"state": "the path's start", "is": "a minimum", "energy_eV": -0.18, "lengths_Å": {"Si49–I81": 6.04, "Si48–H82": 4.55, "I81–H82": 1.62, "Si49–Si48": 2.35}, "stiff_vibrations_per_cm": [2166, 2173, 2196], "bonded_neighbours_Å": {"Si48": "Si49 2.35, Si36 2.35, Si56 2.36, Si33 2.38", "Si49": "Si48 2.35, Si41 2.35, Si52 2.41, I80 2.49", "I81": "H82 1.62", "H82": "I81 1.62"}, "hirshfeld_charges_e": {"Si48": -0.01, "Si49": 0.06, "I81": -0.03, "H82": 0.01}, "gap_eV": {"r²SCAN+rVV10": 1.68, "HSE06-D3(BJ)": 2.11}, "dipole_e_Å": -0.19}, {"state": "saddle 1", "is": "a saddle", "energy_eV": 1.02, "lengths_Å": {"Si49–I81": 3.91, "Si48–H82": 1.69, "I81–H82": 2.36, "Si49–Si48": 2.73}, "angles_deg": {"H82–I81–Si49": 15, "Si48–Si49–I81": 58, "I81–H82–Si48": 111, "Si49–Si48–H82": 38}, "imaginary_wavenumber_per_cm": 317, "stiff_vibrations_per_cm": [1331, 2181, 2224], "bonded_neighbours_Å": {"Si48": "H82 1.69, Si56 2.35, Si36 2.39, Si33 2.40, Si49 2.73", "Si49": "H82 1.75, Si41 2.36, Si52 2.38, Si48 2.73, I80 2.46", "I81": "none", "H82": "Si48 1.69, Si49 1.75"}, "hirshfeld_charges_e": {"Si48": 0.08, "Si49": 0.12, "I81": -0.17, "H82": -0.05}, "gap_eV": {"r²SCAN+rVV10": 1.56, "HSE06-D3(BJ)": 1.99}, "dipole_e_Å": -0.3}, {"state": "intermediate 1", "is": "a minimum", "energy_eV": 0.91, "lengths_Å": {"Si49–I81": 3.99, "Si48–H82": 1.66, "I81–H82": 2.82, "Si49–Si48": 3.15}, "other_bonds_since_the_reactants": "Si48–I81 and Si49–H82 formed"}, {"state": "saddle 2", "is": "a saddle", "energy_eV": 1.06, "lengths_Å": {"Si49–I81": 3.28, "Si48–H82": 1.63, "I81–H82": 2.83, "Si49–Si48": 3.19}, "angles_deg": {"H82–I81–Si49": 29, "Si48–Si49–I81": 54, "I81–H82–Si48": 77, "Si49–Si48–H82": 9}, "stiff_vibrations_per_cm": [1754, 2176, 2197], "bonded_neighbours_Å": {"Si48": "H82 1.63, Si56 2.33, Si33 2.37, Si36 2.41, I81 2.95", "Si49": "H82 1.60, Si41 2.37, Si52 2.38, I80 2.47", "I81": "Si48 2.95", "H82": "Si49 1.60, Si48 1.63"}, "hirshfeld_charges_e": {"Si48": 0.09, "Si49": 0.15, "I81": -0.13, "H82": -0.1}, "gap_eV": {"r²SCAN+rVV10": 1.17, "HSE06-D3(BJ)": 1.59}, "dipole_e_Å": -0.19}, {"state": "the path's end", "is": "a minimum", "energy_eV": 0.12, "lengths_Å": {"Si49–I81": 2.51, "Si48–H82": 1.5, "I81–H82": 2.88, "Si49–Si48": 3.47}, "stiff_vibrations_per_cm": [2025, 2178, 2187], "bonded_neighbours_Å": {"Si48": "H82 1.50, Si36 2.32, Si33 2.35, Si56 2.35", "Si49": "Si41 2.42, Si52 2.43, I81 2.51, I80 2.53", "I81": "Si49 2.51", "H82": "Si48 1.50"}, "hirshfeld_charges_e": {"Si48": 0.04, "Si49": 0.12, "I81": -0.01, "H82": -0.1}, "gap_eV": {"r²SCAN+rVV10": 1.74, "HSE06-D3(BJ)": 2.18}, "dipole_e_Å": -0.19}]}, "structures": {"about": "Positions in Å of the reacting groups and the atoms that hold them, with the vacuum along +z. The minima and saddles are r²SCAN+rVV10's. The slab is periodic in its plane, so two bonded atoms may be printed a cell apart.", "the path's start": "Si33 -0.01 5.44 12.48; Si36 2.72 2.71 12.22; Si41 4.16 6.73 13.70; Si48 1.42 3.99 13.71; Si49 3.24 4.92 14.87; Si52 4.94 3.21 14.93; Si56 0.51 2.20 14.94; I80 2.60 5.61 17.19; I81 -1.24 4.38 18.89; H82 0.03 4.78 17.97", "saddle 1": "Si33 -0.04 5.46 12.54; Si36 2.75 2.76 12.28; Si41 4.15 6.74 13.66; Si48 1.31 3.92 13.80; Si49 3.51 4.93 15.03; Si52 5.02 3.09 14.89; Si56 0.51 2.06 14.99; I80 3.67 5.53 17.41; I81 -0.08 5.34 16.52; H82 1.77 4.82 15.15", "saddle 2": "Si33 -0.05 5.48 12.48; Si36 2.67 2.77 12.28; Si41 4.22 6.73 13.78; Si48 1.21 3.95 13.80; Si49 3.83 4.97 15.32; Si52 5.19 3.07 14.94; Si56 0.45 2.09 14.98; I80 4.29 5.43 17.70; I81 0.73 5.66 16.15; H82 2.61 4.22 14.60", "the path's end": "Si33 -0.05 5.45 12.41; Si36 2.72 2.69 12.16; Si41 4.25 6.76 13.89; Si48 1.34 3.94 13.54; Si49 3.81 5.16 15.65; Si52 4.99 3.13 15.03; Si56 0.52 2.23 14.92; I80 5.25 5.53 17.71; I81 1.61 5.56 16.79; H82 2.42 4.80 14.14"}, "run_times": ["search for the step's paths with the learned potential PET-MAD and D3(BJ) (82 atoms): 2,211 s on 16 vCPUs (AMD EPYC).", "starts for a second search with the learned potential PET-MAD and D3(BJ) (82 atoms): 238 s on 8 vCPUs (AMD EPYC).", "searches for saddles and their ends with a learned potential, and not DFT (82 atoms): 92 s on one shared H100.", "single points on a second search's paths with the learned potential PET-MAD and D3(BJ) (82 atoms): 24 s on 4 vCPUs (AMD EPYC).", "search for the lowest product with the learned potential PET-MAD and D3(BJ) (82 atoms): 240 s on 16 vCPUs (AMD EPYC).", "first guesses at the step's saddles with the learned potential PET-MAD and D3(BJ) (82 atoms): 206 s on 16 vCPUs (AMD EPYC).", "relaxations with a learned potential, and not DFT (82 atoms): 12 s on one shared H100.", "checks of the proposed structures with the learned potential PET-MAD and D3(BJ) (82 atoms): 15 s on 8 vCPUs (AMD EPYC).", "single points of a molecule or a capped cluster in HSE06-D3(BJ), ωB97M-V, r²SCAN+rVV10, in a triple-zeta basis, in PySCF, 5 runs (25 to 27 atoms): 210 to 317 s each on 16 vCPUs (AMD EPYC).", "single points of a molecule or a capped cluster in HSE06-D3(BJ), ωB97M-V, r²SCAN+rVV10, in a triple-zeta basis, in PySCF (2 atoms): 15 s on 8 vCPUs (Intel Xeon)."]}